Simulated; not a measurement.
{"formula": "Mg2ZnIn", "space_group": "P4/mmm", "property": "electric field gradients and quadrupole couplings", "method": {"name": "r²SCAN", "program": "dft", "known_error": "In our tests on 74 crystals, 83 quadrupole couplings of various elements lay typically 10% from the measured ones, and within 25% four times in five, though small ones can be far off."}, "notes": ["The gradients are for atoms at rest. Vzz is the tensor's principal value of largest size. A coupling is the size of eQVzz/h, for the isotope's tabulated quadrupole moment Q (Stone, IAEA, INDC(NDS)-0833, 2021).", "Spin–orbit coupling is left out, which can move the gradients at and beside In. In our tests it moved some heavy elements' by next to nothing, and Bi's in Bi₂Se₃ by over half."], "caution": "Some of these results are doubtful; see the notes after them.", "values": {"sites": {"Mg": {"Vzz_1e21_V_per_m2": 0.13, "asymmetry": 0.54, "isotope": "25Mg", "quadrupole_coupling_size_MHz": 0.617, "highest_NQR_line_MHz": 0.176}, "Zn": {"Vzz_1e21_V_per_m2": -0.66, "asymmetry": 0.0, "isotope": "67Zn", "quadrupole_coupling_size_MHz": 1.94, "highest_NQR_line_MHz": 0.582}, "In": {"Vzz_1e21_V_per_m2": -4.38, "asymmetry": 0.0, "Vzz_axis": "along c", "isotope": "115In", "quadrupole_coupling_size_MHz": 81.7, "highest_NQR_line_MHz": 13.6}}}, "structure": {"cell": {"a": 4.35, "c": 4.239}, "sites": [["Mg", "2e", 0, 0.5, 0.5], ["Zn", "1a", 0, 0, 0], ["In", "1c", 0.5, 0.5, 0]], "relaxed_in": "r²SCAN", "starting_structure": "a calculated one from the Alexandria database"}, "ground_state": {"method": "r²SCAN", "program": "dft", "energy_above_hull_meV_per_atom": 69, "magnetic_order": "none"}, "notes_on_the_results": {"notes": ["By Löwdin's projections, In's p orbital along the axis of Vzz holds 1.20 electrons, and the two across it 1.14 each on average. These counts move charge from anions to cations, so they compare only between sites with like neighbours, and to about 0.03 electron. In our tests an imbalance of under 0.2 electron followed the gradient poorly.", "At Mg and Zn, a coarser mesh of k-points may change the gradient by up to a quarter, or by 0.04 × 10²¹ V/m² where it is small.", "The remaining notes are on the crystal's structure and ground state.", "Another structure of this formula, one from Alexandria in space group P4/mmm too but with its atoms arranged differently, lies 14 meV per atom below the crystal."]}, "run_times": {"this_property": ["r²SCAN single point with electric field gradients (4 atoms, 12,312 k-points): 10 s on 16 vCPUs (AMD EPYC).", "r²SCAN single point with electric field gradients (4 atoms, 4,950 k-points): 14 s on 4 vCPUs (AMD EPYC).", "r²SCAN single point (4 atoms, 2,560 k-points): 13 s on 4 vCPUs (AMD EPYC).", "Together these used 4.5 vCPU-minutes."]}}